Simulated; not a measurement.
{"formula": "NaLiNb2O4", "space_group": "P-3m1", "property": "relaxed structure and formation energy", "method": {"name": "r²SCAN", "program": "dft", "known_error": "On oxides and halides in our tests, it missed measured formation enthalpies by 0.07 eV per atom and volumes by 1% on average. Its competing phases and elements may have used any of our builds. Put on one zero, their energies agreed within 0.13 meV per atom in nine of ten, but about one magnetic run in fifty ended in another state."}, "notes": ["A learned potential took the relaxation's first steps, and DFT finished it. No distortion of lower symmetry was looked for, except any that an order of spins or orbitals brings, so the crystal may be unstable against one.", "The hull is built from a list of measured and predicted phases of these elements, in the same method. Most of those were relaxed by a learned potential and then loosely by DFT, which in a few left the potential's cell as it was.", "In our tests the cohesive energies of 22 transition metals missed by 0.4 eV per atom on average, and a compound carries its elements' errors in proportion.", "A label such as O1 counts that element's sites, in the structure's order.", "The formation energy is relative to bcc Na, bcc Li, bcc Nb and O₂ molecules.", "Our list of phases has no other structure of this formula, so none was compared.", "The gap in r²SCAN is typically 20 to 30% too narrow, by our tests."], "values": {"formation_energy_eV_per_atom": -2.534, "energy_above_hull_meV_per_atom": 3, "cohesive_energy_eV_per_atom": 5.89, "band_gap_eV": 1.81, "gap_is_direct": false, "least_direct_gap_eV": 1.84, "density_g_per_cm3": 5.69, "volume_Å3_per_atom": 10.2, "magnetic_order": "none", "dimensions_of_bonding": 3, "is_polar": false, "nearest_neighbours_Å": {"Li–O": 2.12, "Nb–O": 2.14, "Na–O": 2.31}, "neighbours": {"Na": "6 O at 2.31 Å [NaO₆ octahedron, angles 79 to 101°]", "Li": "6 O at 2.12 Å [LiO₆ octahedron]", "Nb": "6 O at 2.14 Å and 6 Nb at 2.93 Å [NbO₆ trigonal prism]", "O1": "3 Li at 2.12 Å and 3 Nb at 2.14 Å", "O2": "3 Nb at 2.14 Å and 3 Na at 2.31 Å"}, "shortest_distances_of_other_pairs_Å": {"Na–Na": 2.93, "Li–Li": 2.93, "Li–Nb": 3.1, "Na–Nb": 3.35}, "lowest_mixture_of_other_formulas": [{"formula": "LiNbO2", "space_group": "P6_3/mmc", "share_of_atoms": 0.5, "formation_energy_eV_per_atom": -2.607, "structure_is_from": "the Materials Project"}, {"formula": "NaNbO2", "space_group": "P6_3/mmc", "share_of_atoms": 0.5, "formation_energy_eV_per_atom": -2.466, "structure_is_from": "the Materials Project"}], "energy_above_that_mixture_meV_per_atom": 3}, "structure": {"cell": {"a": 2.93, "c": 10.978}, "sites": [["Na", "1a", 0, 0, 0], ["Li", "1b", 0, 0, 0.5], ["Nb", "2d", "1/3", "2/3", 0.2631], ["O", "2d", "1/3", "2/3", 0.6171], ["O", "2d", "1/3", "2/3", 0.8563]], "relaxed_in": "r²SCAN", "before_relaxation": {"source": "a calculated one from the Open Quantum Materials Database", "space_group": "P-3m1", "cell": {"a": 2.942, "c": 10.951}, "sites": [["Na", "1a", 0, 0, 0], ["Li", "1b", 0, 0, 0.5], ["Nb", "2d", "1/3", "2/3", 0.2635], ["O", "2d", "1/3", "2/3", 0.6149], ["O", "2d", "1/3", "2/3", 0.8575]]}}, "notes_on_the_results": {"notes": ["Through its 6 O, Na shares edges with 6 Na and 6 Nb, and corners with 6 Nb. Through its 6 O, Li shares edges with 6 Li and 6 Nb, and corners with 6 Nb. Through its 6 O, Nb shares edges with 3 Na, 3 Li and 6 Nb, and corners with 3 Na and 3 Li.", "The relaxed crystal is itself among the listed phases, one from OQMD.", "No moments survive from a start with parallel spins.", "The band gap is indirect, from Γ to a point near k = (0.07, 0.07, 0). The least direct gap lies at Γ. Here k is in the reciprocal axes of the conventional cell."]}, "run_times": {"relaxation_and_ground_state": ["The learned potential PET-MAD, first guess at the structure, which DFT may not use (8 atoms): 10 s on 4 vCPUs (AMD EPYC).", "r²SCAN single point, 2 runs (8 atoms): 5 s (144 k-points, spin-polarised) and 8 s (676 k-points) on 4 vCPUs (Intel Xeon).", "r²SCAN relaxation (8 atoms, 144 k-points, 6 steps): 8 s on 4 vCPUs (Intel Xeon).", "r²SCAN single point with band energies, 2 runs (8 atoms, 144 k-points): 5 s (bands at 15 k-points) and 7 s (bands at 96 k-points) on 4 vCPUs (Intel Xeon).", "Together these used 2.9 vCPU-minutes."]}}